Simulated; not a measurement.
{"formula": "PbO", "space_group": "Pbcm", "property": "lattice thermal conductivity", "of": {"temperature_K": 300}, "method": {"name": "the phonons' Boltzmann equation with three-phonon, four-phonon and isotope scattering, and wave-like tunnelling between branches, on forces from r²SCAN+rVV10", "program": "The DFT code, phono3py 4.13 and FourPhonon 1.3, with our own scripts for the force constants", "known_error": "In our test of r²SCAN+rVV10 near 300 K on 14 crystals of layers or chains, and none of molecules, it was typically a factor of 1.4 from the measured value, and mostly too high."}, "notes": ["The conductivity is a mean over directions, for the perfect lattice as it is at 0 K, whether or not that survives to this temperature.", "The force constants were fitted to the forces in 140 randomly displaced supercells, with Born charges found by perturbation theory with r²SCAN.", "Across weak bonds the value is the least sure: in three layered crystals, other random supercells moved it by 11 to 24%, and the ratio of the best direction to the worst by up to 37%.", "The strongest bonds set the cubic forces' share, which says little of a loosely held atom.", "The carriers' medians are weighted by the heat that each mode carries, and that of the free path needn't be the product of the other two. These medians follow whichever modes still carry the heat, so more scattering can raise them.", "The carriers' speed along a direction is only its part that way, and the figures that name no direction are of the mean.", "Branches are counted from the lowest at each wavevector.", "The phonons' mesh has 1,287 wavevectors, and a listed mode's share of the heat is that of all its equivalent wavevectors together. The modes nearest Γ also stand for the longer waves that the mesh misses, so their shares, and those of the lowest frequencies, depend on the mesh.", "Tunnelling between branches is in the conductivity, and is left out of the shares of the heat and of the medians. Tunnelling isn't calculated again for any figure in grains, with one isotope or without four-phonon scattering.", "The grains' walls are taken to scatter every phonon.", "Wavevectors q are in the reciprocal axes of the conventional cell.", "The vibrations are calculated without spin–orbit coupling, which can shift them with such heavy atoms.", "The remaining notes are on the crystal's structure and ground state.", "The crystal's relaxation began in space group Pca2_1 with 8 atoms in the primitive cell, and ended within 0.03 Å of the higher symmetry of space group Pbcm.", "The gap in r²SCAN+rVV10 is typically 20 to 30% too narrow, by our tests.", "With spin–orbit coupling a gap in r²SCAN+rVV10 is usually too narrow, so it needn't be nearer the real one than the gap without."], "caution": "Some of these results are doubtful; see the notes after them.", "values": {"conductivity_W_per_m_K": 4.0, "conductivity_by_axis_W_per_m_K": {"a": 1.4, "b": 3.4, "c": 7.2}, "isotopically_pure_conductivity_W_per_m_K": 4.0, "conductivity_in_100_nm_grains_W_per_m_K": 3.0, "lattice_thermal_diffusivity_mm2_per_s": 2.1, "isochoric_heat_capacity_MJ_per_m3_K": 1.91, "heat_carriers": {"median_free_path_nm": 21, "median_speed_km_per_s": 1.6, "median_lifetime_ps": 14, "percent_of_heat_capacity_that_carries_half_the_heat": 2.8}, "heat_carriers_along_the_best_direction": {"median_speed_km_per_s": 1.6, "median_lifetime_ps": 8.5, "percent_of_heat_capacity_that_carries_half_the_heat": 2.8}, "heat_carriers_along_the_worst_direction": {"median_speed_km_per_s": 1.0, "median_lifetime_ps": 58, "percent_of_heat_capacity_that_carries_half_the_heat": 0.15}, "frequency_below_which_heat_is_carried_cm-1": {"50%": 34, "90%": 255}, "percent_of_heat_by_frequency_cm-1": {"0 to 50": 63, "50 to 100": 15, "100 to 150": 6, "150 to 200": 3, "200 to 250": 3, "250 to 300": 3, "300 to 350": 3, "over 350": 4}, "percent_of_heat_by_branch": {"1": 28, "2": 21, "3": 18, "4": 2, "5": 2, "6": 2, "7 to 24": 26}, "modes_that_carry_the_most_heat": [{"branch": 1, "at": "q = (1/9, 0, 1/13)", "equivalent_wavevectors": 4, "frequency_cm-1": 12, "speed_km_per_s": 2.0, "lifetime_ps": 160, "percent_of_heat": 2.2}, {"branch": 2, "at": "q = (1/9, 1/11, 1/13)", "equivalent_wavevectors": 8, "frequency_cm-1": 14, "speed_km_per_s": 1.5, "lifetime_ps": 98, "percent_of_heat": 1.4}, {"branch": 2, "at": "q = (0, 0, 1/13)", "equivalent_wavevectors": 2, "frequency_cm-1": 11, "speed_km_per_s": 2.1, "lifetime_ps": 150, "percent_of_heat": 1.2}, {"branch": 3, "at": "q = (0, 1/11, 0)", "equivalent_wavevectors": 2, "frequency_cm-1": 12, "speed_km_per_s": 2.2, "lifetime_ps": 130, "percent_of_heat": 1.2}, {"branch": 3, "at": "q = (1/9, 0, 0)", "equivalent_wavevectors": 2, "frequency_cm-1": 13, "speed_km_per_s": 1.9, "lifetime_ps": 140, "percent_of_heat": 1.2}, {"branch": 1, "at": "q = (2/9, 0, 1/13)", "equivalent_wavevectors": 4, "frequency_cm-1": 13, "speed_km_per_s": 1.8, "lifetime_ps": 130, "percent_of_heat": 1.2}, {"branch": 1, "at": "q = (1/9, 1/11, 0)", "equivalent_wavevectors": 4, "frequency_cm-1": 11, "speed_km_per_s": 1.3, "lifetime_ps": 180, "percent_of_heat": 1.2}, {"branch": 1, "at": "q = (2/9, 1/11, 0)", "equivalent_wavevectors": 4, "frequency_cm-1": 14, "speed_km_per_s": 1.8, "lifetime_ps": 130, "percent_of_heat": 1.2}], "heat_capacity_weighted_anharmonic_linewidth_percent_of_frequency": 3.9, "cubic_forces_at_classical_thermal_displacements_percent_of_harmonic": 19, "four_phonon_percent_of_heat_carrying_phonons_scattering": 12, "tunnelling_percent_of_conductivity": 7}, "measured": ["Measured on PbO (phase not stated): thermal conductivity 2.77 W/(m K) (ceramic, 310.9 K, bulk density 7.98 g/cm3).", "Measured on PbO (phase not stated): thermal conductivity 2.77 W/(m K) (ceramic, 311 K, not fully dense, bulk density 7.98 g/cm3, high vacuum apparatus).", "Measured on PbO (phase not stated): thermal conductivity 2.77 W/(m K) (ceramic, 311 K, bulk density 7.98 g/cm3, not fully dense).", "Measured on PbO (phase not stated): thermal conductivity 2.8 W/(m K) (298 K).", "Measured on PbO (phase not stated): thermal conductivity 2.9 W/(m K) (polycrystal, 311 K)."], "structure": {"cell": {"a": 5.93, "b": 5.508, "c": 4.706}, "sites": [["Pb", "4d", 0.2298, 0.0109, 0.25], ["O", "4d", 0.1329, 0.407, 0.25]], "relaxed_in": "r²SCAN+rVV10", "starting_structure": "a calculated one from the Materials Project"}, "ground_state": {"method": "r²SCAN+rVV10", "program": "dft", "energy_above_hull_meV_per_atom": 0, "magnetic_order": "none"}, "notes_on_the_results": {"notes": ["The conductivity would be 14% higher without four-phonon scattering, and 2% lower in the relaxation-time approximation.", "Our own correction for the longest sound waves, which phono3py's mesh samples poorly, gives 7% of the conductivity.", "In its harmonic spectrum, by frozen waves, a mode at Γ or on the zone's boundary is too soft, beside the calculation's noise, to be sure of its frequency or that it's real."]}, "run_times": {"this_property": ["Drawing of randomly displaced supercells: 1 s on 4 vCPUs (Intel Xeon).", "r²SCAN+rVV10 single point, 48 runs: from 6 s (40 atoms, 2×2×2 k-mesh) to 12 s (40 atoms, 6 k-points) on 16 vCPUs, summing to 6.5 min.", "r²SCAN+rVV10 single point, 96 runs: from 9 s (24 atoms, 2×2×2 k-mesh) to 20 s (32 atoms, 2×2×2 k-mesh) on 4 vCPUs (AMD EPYC), summing to 22 min.", "r²SCAN DFPT permittivity and Born charges with their ground state (8 atoms, 96 k-points, further k-points of its own for the field's response): 15 s on 16 vCPUs (AMD EPYC).", "phono3py and FourPhonon, phonon Boltzmann transport with three-phonon scattering and randomly sampled four-phonon processes, after a fit of force constants to given forces (8 atoms, 1,287 three-phonon q-points): 2.9 min on 16 vCPUs (AMD EPYC).", "Together these used 4.0 vCPU-hours."]}}